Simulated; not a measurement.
{"formula": "SiO2", "space_group": "P3_221", "property": "a dopant's or impurity's charge states, levels and formation energy", "of": {"defect": "interstitial H"}, "series": ["Guests between the atoms in SiO2 (P3_221)", "H between the atoms in different crystals"], "results": {"r²SCAN": {"method": {"name": "r²SCAN supercell at one k-point, searched from several starting structures in PBEsol, corrected for its size, and set against HSE06's band edges, with the energies of the states that are stable or nearly so from a larger supercell of 162 atoms", "program": "VASP 6.6.1 for the supercells and the alignment of the band edges, and our DFT code for the host's permittivities, gap in HSE06 and competing phases, with our own scripts for the search, the relaxations and the size correction", "known_error": "As it's run here, 10 levels of interstitial hydrogen were 0.07 eV from measured ones on average, or 25% of their mean depth, and mostly too deep. The tests of the method as it's run here weren't blind: the calculation, and our rules for which values count, were refined after results on those cases had been seen, though nothing was fitted to them. With earlier builds and no larger supercell, a blind test passed our mark on hydrogen in eight semiconductors, whose depths were 0.07 eV from measured ones on average (17% of the mean depth). In wide gaps hydrogen came out deep where a shallow state is also seen. Formation energies were checked only for 8 interstitial 3d metals in Si, and were 0.43 eV (16%) from measured ones on average, and mostly too low.", "formation_energies": "They are VASP's, all lowered by 0.08 eV, which is our DFT code's difference from it on single points at a charge of +1, each with its own elements. That is because VASP's PAW files here are lighter."}, "values": {"host_band_gap_in_HSE06_eV": 7.79, "stable_charges": [1, -1], "transition_levels": [{"charges": "+1/-1", "above_valence_band_eV": 5.1, "below_conduction_band_eV": 2.7}], "formation_energy_with_fermi_level_at_valence_band_top_eV": {"+1": -2.13, "0": 3.27, "-1": 8.07}, "formation_energy_with_fermi_level_in_mid_gap_eV": 1.77, "growth_for_these_energies": {"favours_the_defect": "most", "chemical_potentials_from_elements_at_0_K_eV": {"H": -0.71}, "in_equilibrium_with": ["H₂ gas at 1000 K and 1 bar"]}, "capture_of_a_carrier": {"charge_before": -1, "captures": "hole", "zero_phonon_line_eV": 4.8, "relaxation_energy_eV": 2.39, "mean_phonon_energy_meV": 80, "huang_rhys_factor": 29.8, "classical_barrier_to_nonradiative_capture_eV": 0.6, "emission_peak_if_radiative_eV": 2.4, "emission_width_at_300_K_eV": 1.08}}, "bader_charges": {"method": "Bader's partition of r²SCAN's density in our DFT code, on VASP's structures and spins, in units of e. They are usually much smaller than formal charges.", "by_the_cell's_charge": {"+1": {"guest": 0.68, "nearest_neighbours": [{"element": "O", "count": 1, "mean_charge": -1.56, "in_the_perfect_crystal": -1.68}]}, "−1": {"guest": -0.73, "nearest_neighbours": [{"element": "Si", "count": 1, "mean_charge": 3.29, "in_the_perfect_crystal": 3.37}]}}}, "second_code": {"method": "Our DFT code repeated the stable states in r²SCAN as single points on VASP's structures and spins, with its own PAW files and its own energies of the elements. It then searched each for a lower electronic state, with the spin free and the atoms held. The structures, the band edges, any change in a larger supercell and any hydrogen-like estimate are taken from the first calculation, so those aren't checked.", "levels_above_valence_band": {"(+1/−1)": {"VASP_eV": 5.1, "dft_eV": 5.1, "difference_as_percent_of_the_gap": 0.1}}, "formation_energy_from_the_elements_in_mid_gap": {"VASP_eV": 1.14, "dft_eV": 1.06, "difference_as_percent": -7.0}, "search_by_charge": {"+1": "It found no state more than 0.05 eV lower.", "−1": "It found no state more than 0.05 eV lower."}}, "g0w0": {"method": "Our DFT code ran G₀W₀ from r²SCAN, without spin–orbit coupling, on the host's own cell, with a k-mesh of 3×3×3, and on the defect's closed shells, with the supercell's 72 sites and one k-point. A closed shell's quasiparticle gives the level with the atoms held, and our own code corrects that for the cell's size, taking its charge as a point. VASP's energy of the relaxation that follows is added where an electron leaves, and subtracted where one arrives. A level that takes several electrons at once is the mean of its steps. These levels weren't converged in the cell's size or checked against measurements, and a d or f level can depend strongly on the functional from which G₀W₀ starts.", "host's_gap_eV": 9.7, "levels": {"(+1/−1)": {"r²SCAN's_level_as_percent_of_HSE06's_gap": 65, "no_value_in_G₀W₀": "Some of the charge went to a band."}}}}, "HSE06": {"method": {"name": "HSE06 supercell at one k-point, with the atoms relaxed from where r²SCAN left them after a search in PBEsol, and corrected for its size, with r²SCAN's changes of energy in a larger supercell of 162 atoms", "program": "Our DFT code, after the semilocal runs in VASP 6.6.1, with our own scripts for the search, the relaxations and the size correction", "known_error": "As it's run here, 10 levels of interstitial hydrogen were 0.06 eV from measured ones on average, or 23% of their mean depth. The tests of the method as it's run here weren't blind: the calculation, and our rules for which values count, were refined after results on those cases had been seen, though nothing was fitted to them. With an earlier build of VASP, no larger supercell and the atoms held, a blind test passed our mark on hydrogen in eight semiconductors, whose depths were 0.09 eV from measured ones on average (20% of the mean depth). In wide gaps hydrogen came out deep where a shallow state is also seen."}, "values": {"host_band_gap_eV": 7.82, "stable_charges": [1, -1], "transition_levels": [{"charges": "+1/-1", "above_valence_band_eV": 5.14, "below_conduction_band_eV": 2.68}]}}, "DD-RSH-CAM": {"method": {"name": "DD-RSH-CAM supercell at one k-point, with the atoms relaxed from where r²SCAN left them after a search in PBEsol, and corrected for its size, with r²SCAN's changes of energy in a larger supercell of 162 atoms", "program": "Our DFT code, after the semilocal runs in VASP 6.6.1, with our own scripts for the search, the relaxations and the size correction", "known_error": "As it's run here, 10 levels of interstitial hydrogen were 0.18 eV from measured ones on average, or 67% of their mean depth, and mostly too deep. We count that as a miss. The tests of the method as it's run here weren't blind: the calculation, and our rules for which values count, were refined after results on those cases had been seen, though nothing was fitted to them. With an earlier build of VASP, no larger supercell and the atoms held, a blind test passed our mark on hydrogen in eight semiconductors, whose depths were 0.13 eV from measured ones on average (29% of the mean depth). In wide gaps hydrogen came out deep where a shallow state is also seen."}, "values": {"host_band_gap_eV": 10.96, "stable_charges": [1, -1], "transition_levels": [{"charges": "+1/-1", "above_valence_band_eV": 7.3, "below_conduction_band_eV": 3.66}]}}}, "agreement": "The functionals r²SCAN, HSE06 and DD-RSH-CAM agree that this defect can turn positive (a donor level) or negative (an acceptor level), and that it is stable at a charge of +1 and −1. A level counts here however deep it is, and needn't dope the crystal. The one level that can be compared is (+1/−1): r²SCAN, HSE06 and DD-RSH-CAM put it 65%, 66% and 67% of the way up their gaps, and differ by 2% of the gap. These results aren't independent: the hybrids start from r²SCAN's structures and spins, or from each other's, and try no other charge, and r²SCAN takes HSE06's band edges.", "formation_energy_from_the_elements_in_mid_gap": {"about": "The guest comes from its element at 0 K, and any atom that it replaces returns to its own, so no compound limits their chemical potentials. The Fermi level is in the middle of HSE06's gap, and each method has its own lowest charge there. The elements have r²SCAN's structures and magnetic orders in each method, but for weak moments and moves worth under 0.05 eV, and any change that r²SCAN found in a larger supercell is added in each. Unless it's noted otherwise, the r²SCAN and rev-vdW-DF2 values are VASP's, shifted by our DFT code's difference from it on single points in r²SCAN. The HSE06 value comes from the same code and supercells as its levels, with no dispersion forces. The rev-vdW-DF2 value comes from single points in VASP on r²SCAN's structures and spins, at each charge within 0.5 eV of the lowest in r²SCAN. HSE06's and rev-vdW-DF2's formation energies haven't been checked against measurements.", "r²SCAN": {"program": "VASP, shifted towards our DFT code", "charge": 1, "energy_eV": 1.06}, "HSE06": {"program": "our DFT code", "charge": 1, "energy_eV": 1.03, "by_charge_with_fermi_level_at_valence_band_top_eV": {"+1": -2.88, "−1": 7.41}}, "rev-vdW-DF2": {"program": "VASP, shifted towards our DFT code", "charge": 1, "energy_eV": 0.91}, "agreement": {"on_the_sign": "they agree", "spread_eV": 0.15, "spread_as_percent_of_the_mean_size": 15}}, "explaining_quantities": {"about": "These are for the first supercell, and the charges that came out stable, except those whose energy is only an estimate. Each functional relaxes from the last one's structure, and stops once it's predicted to gain under 8 meV more (16 in r²SCAN, after its first step), so distances may be a few hundredths of an Å off its own minimum, or still the last one's. One k-point can split bonds that should be equal, by as much as 6% for a soft centre in a narrow gap, and so a splitting of that size doesn't show a real distortion. A guest's move off its site may be false too. Orbitals are Kohn–Sham ones at the supercell's one k-point, which misses the band edges, and count from that functional's own valence-band top with no correction for the cell's charge, so they aren't transition levels. The nearest atoms needn't all be bonded.", "host_band_edges_on_r²SCAN's_structure_with_the_mean_potentials_aligned": {"r²SCAN": {"valence_band_top_eV": 0.0, "conduction_band_bottom_eV": 6.6}, "HSE06": {"valence_band_top_eV": -0.89, "conduction_band_bottom_eV": 6.9}}, "host_static_permittivity_in_r²SCAN_principal_values": [4.4, 4.4, 4.6], "r²SCAN": {"moments_and_shares": "within VASP's atomic spheres", "by_charge": {"+1": {"nearest_atoms_Å": {"O": [1.05, 1.61], "Si": [2.35, 2.38]}, "largest_move_of_a_host_atom_Å": 0.5, "the_cell's_moment_μB": 0, "highest_filled_orbital": {"eV": -0.09, "percent_on_the_guest": 0}, "lowest_empty_orbital": {"eV": 6.81, "percent_on_the_guest": 2}}, "-1": {"nearest_atoms_Å": {"Si": [1.52], "O": [2.19, 2.23, 2.31]}, "largest_move_of_a_host_atom_Å": 0.44, "the_cell's_moment_μB": 0, "highest_filled_orbital": {"eV": 2.51, "percent_on_the_guest": 38}, "lowest_empty_orbital": {"eV": 7.26, "percent_on_the_guest": 1}}}}, "HSE06": {"moments_and_shares": "Hirshfeld's and Voronoi's, in our DFT code", "by_charge": {"+1": {"nearest_atoms_Å": {"O": [1.04, 1.63], "Si": [2.34, 2.36]}, "largest_move_of_a_host_atom_Å": 0.49, "the_cell's_moment_μB": 0, "highest_filled_orbital": {"eV": -0.1, "percent_on_the_guest": 0}, "lowest_empty_orbital": {"eV": 8.04, "percent_on_the_guest": 3}}, "-1": {"nearest_atoms_Å": {"Si": [1.52], "O": [2.2, 2.23, 2.31]}, "largest_move_of_a_host_atom_Å": 0.44, "the_cell's_moment_μB": 0, "highest_filled_orbital": {"eV": 2.58, "percent_on_the_guest": 51}, "lowest_empty_orbital": {"eV": 8.46, "percent_on_the_guest": 1}}}}, "DD-RSH-CAM": {"moments_and_shares": "Hirshfeld's and Voronoi's, in our DFT code", "by_charge": {"+1": {"nearest_atoms_Å": {"O": [0.99, 1.69], "Si": [2.28, 2.32]}, "largest_move_of_a_host_atom_Å": 0.49, "the_cell's_moment_μB": 0, "highest_filled_orbital": {"eV": -0.1, "percent_on_the_guest": 0}, "lowest_empty_orbital": {"eV": 11.2, "percent_on_the_guest": 3}}, "-1": {"nearest_atoms_Å": {"Si": [1.53], "O": [2.2, 2.21, 2.28]}, "largest_move_of_a_host_atom_Å": 0.42, "the_cell's_moment_μB": 0, "highest_filled_orbital": {"eV": 3.27, "percent_on_the_guest": 56}, "lowest_empty_orbital": {"eV": 11.61, "percent_on_the_guest": 1}}}}}, "structure": {"host": {"relaxed_in": "r²SCAN", "relaxed_by": "our DFT code", "cell": {"a": 4.92, "c": 5.416}, "sites": [["Si", "3a", 0.4689, 0, "2/3"], ["O", "6c", 0.1439, 0.7308, 0.5489]], "starting_structure": "a measured one from the Crystallography Open Database"}, "defect_in_r²SCAN": {"supercell_vectors_Å": [[-4.92, -8.521, 0.0], [-9.839, 0.0, 0.0], [0.0, 0.0, -10.832]], "the_16_nearest_atoms_from_the_guest_by_charge_Å": {"+1": [["O", -0.03, 1.04, 0.09], ["O", 0.01, -1.61, -0.14], ["Si", -1.46, 1.6, 0.9], ["Si", 1.05, 1.89, -0.98], ["O", -1.95, 0.26, 1.61], ["O", -1.93, -0.77, -1.6], ["O", 1.19, 0.86, -2.19], ["Si", -1.39, -2.11, -0.89], ["Si", 1.01, -2.4, 0.93], ["O", 1.17, -1.4, 2.17], ["O", 2.38, 2.16, -0.17], ["O", -2.41, 2.14, -0.25], ["O", 3.06, 0.31, 1.57], ["O", -1.09, 2.74, 1.94], ["O", 3.05, -0.86, -1.58], ["Si", 2.17, -0.28, 2.79]], "-1": [["Si", -0.39, 1.37, -0.53], ["O", -1.57, 1.38, 0.65], ["O", -0.39, 0.67, -2.08], ["O", 1.03, 2.07, 0.03], ["O", 1.57, 0.13, 1.92], ["O", 1.53, -1.23, -1.55], ["Si", 0.49, -0.56, -2.6], ["Si", 2.0, 1.5, 1.17], ["O", -1.56, -2.31, -0.04], ["O", -0.43, -1.59, 2.28], ["Si", -0.5, -2.71, 1.11], ["Si", 0.51, -0.48, 2.96], ["O", 0.94, -2.92, 0.44], ["O", -0.96, 2.87, -1.23], ["Si", 1.99, -2.53, -0.73], ["O", -0.49, -1.74, -3.12]]}}}, "notes": {"on all the methods": ["Charges from +1 to −1 were calculated, in a supercell of 72 atoms whose images lie 9.8 Å apart. There, at one mean-value k-point, away from Γ, VASP relaxed 55 defect structures with PBEsol, and then, with r²SCAN, the best at each charge that the defect held. A relaxation stops, often at its first step in the second functional, once it is predicted to gain under 4 meV more in the first or 8 meV in the second (16 after its first step), and that gain is counted. One that runs out of steps may have up to 50 meV left. The size correction (after Kumagai and Oba) uses a static permittivity of 4.4 to 4.6 by axis. Of the structures in PBEsol, 36 began from random places, at charges of +1, 0 and −1. Where PBEsol left other forms near the best there, the lowest few were relaxed in r²SCAN too. Last, four in PBEsol began from the best structure of a nearby charge. That stage, with its finds carried to nearby charges, lowered the first supercell's own state by 0.05 eV at +1. Since the first supercell's size can decide between close structures, one more of them, at a charge of −1, was relaxed in r²SCAN in a larger one too. No clearly lower state came of that.", "Only the nearest neighbours are listed, so longer bonds may be left out.", "Every value leaves out spin–orbit coupling, which in r²SCAN hardly changes the host's gap.", "The host was relaxed with its symmetry kept. On a coarser k-mesh that both codes took, VASP's gap with the supercell's PAW files differs from our DFT code's in HSE06 by −0.005 eV (−0.1%), and in DD-RSH-CAM by −0.001 eV (+0.0%).", "DD-RSH-CAM's share of exact exchange comes from the electronic permittivity in r²SCAN, and wasn't made self-consistent. Fitted to the screening in the random-phase approximation on r²SCAN's bands, its inverse range is 1.42 Å⁻¹.", "The search can still miss a lower structure. In 91 settled defects of a random sample, twelve further random starting structures at each charge that they held lowered the least energy at some Fermi level by over 0.1 eV in 11, in r²SCAN's first supercell. The median of those falls was 0.4 eV (17% of the gap), and the largest 1.9 eV. Counting unstable charges too, 27 of 424 states fell by over 0.1 eV. This record's values include no such further random structures.", "At a charge of +1, the stage with random starts replaced the search's earlier state, for a gain of under 0.5 eV. That earlier state didn't go on to any larger supercell or hybrid, where it could be the lower. ", "To scale any error here, 0.1 eV is 1.3% of this crystal's gap in HSE06. The tests and other runs of ours that the methods' notes cite mostly used earlier builds of the programs."], "on r²SCAN": ["Aligned by the mean electrostatic potential, HSE06's valence-band top lies 0.89 eV below r²SCAN's, and its conduction-band bottom 0.30 eV above r²SCAN's, whose gap is 6.60 eV with the supercell's settings. Unless it is said below, a deep level stays put while those edges move, so its depth changes by that edge's shift.", "With r²SCAN, VASP also relaxed the states that are stable or nearly so in a larger supercell, of 162 atoms whose images lie 13.8 Å apart, and corrected them likewise. That changed their energies by −0.04 eV at +1, −0.02 eV at 0 and −0.04 eV at −1. The results include those changes, while the structures and the relaxation that follows a capture are the first cell's. Any other charge takes the change of the nearest one that was repeated. Counting from the valence-band top, the first cell alone gave (+1/−1) at 5.10 eV.", "The level (+1/−1) takes more than one electron at once (negative U), and there the charge 0 lies 0.30 eV higher.", "At a charge of +1, it has 1 O at 1.05 Å. At a charge of −1, it has 1 Si at 1.52 Å.", "At a charge of −1 the defect can capture a hole from the valence-band top, which frees 4.80 eV. The atoms then move, by 4.0 amu^½ Å in mass-weighted distance, and give 2.39 eV to phonons, so the emission peaks at 2.40 eV. Of that relaxation, 0.39 eV is the correction for the cell's size, mostly for the ions' polarisation beyond it. The motion and its forces are only those within the cell. By the forces that set off that motion, the phonons' mean energy is 80 meV, and so the Huang–Rhys factor is 30. That makes the band 1.03 eV wide at half its height in the cold, and 1.08 eV at 300 K. The two states' parabolas cross 0.60 eV up, which is the classical barrier to capture without light. Any error in HSE06's gap passes into these energies. This capture is at the level (0/−1), 4.80 eV above the valence-band top and 3.00 eV below the conduction-band bottom. That isn't among the levels above, since the state at a charge of 0 misses being stable by 0.30 eV where it comes nearest. In that state, with one unpaired electron and 69% of the atoms' spin on one H, it has 8 O at 2.33 to 2.71 Å and 4 Si at 2.44 to 2.83 Å. Stiff modes rule the phonons' mean energy, so the Huang–Rhys factor is a lower bound. The hole is taken from its band's edge, though by this method it first traps itself in this crystal, by 0.68 eV, which would lower the zero-phonon line by as much. In our tests of an earlier version of this method in GaN, emission peaks were 0.15 to 0.9 eV too low, or 4 to 26% of its gap.", "H₂ is taken as no richer than at 1000 K and 1 bar, and all else is at 0 K. With the Fermi level less than 2.13 eV above the valence-band top its energy is below zero, so it would form until it had pushed the Fermi level back.", "HSE06 often makes so wide a gap too narrow, by a few tenths of an eV or, in the widest, by over 2 eV, so levels may lie further from one edge or both than is given, and one just inside the true gap may be missed. The edges' error also passes into the formation energies of charged states, and of those with a shallow or localised carrier.", "The chemical potentials rest on energies at 0 K in r²SCAN, by our DFT code, of the elements, the host and any competing phases, each relaxed within its symmetry and searched for lower magnetic states in small cells. Those phases were picked from lists of known and predicted crystals by earlier calculations and learned potentials' estimates, so one may have been missed. Unmeasured cells that seem to be only the host with a little of the guest weren't counted."], "on HSE06": ["Our DFT code then relaxed the perfect cell and three of the defect's structures in HSE06, on the same lattice. The perfect cell's atoms moved by up to 0.02 Å, which gained 0.04 eV, and the defect's structures were given the same moves beforehand. The valence-band top and the gap of 7.82 eV are HSE06's by our DFT code for the crystal's own cell, whose atoms were relaxed likewise, but on a k-mesh and with its symmetry kept. That widened the gap by 0.03 eV.", "At each structure's end our DFT code searched for a lower electronic state, with the net spin free. The atoms were held in that search, so it can miss a state that is lower only once they have moved. For the states that count it found none more than 0.03 eV lower.", "With r²SCAN, VASP also relaxed the states that are stable or nearly so in a larger supercell, of 162 atoms whose images lie 13.8 Å apart, and corrected them likewise. That changed their energies by −0.04 eV at +1, −0.02 eV at 0 and −0.04 eV at −1. HSE06 wasn't run in that cell, and its energies at those charges are given the same changes. Any other charge takes the change of the nearest one that was repeated.", "As the Fermi level rises through the gap, the defect's charge goes from +1 to −1. (+1/−1) lies 5.14 eV above the valence-band top and 2.68 eV below the conduction-band bottom. It takes more than one electron at once (negative U), and there the charge 0 lies 0.48 eV higher.", "Counting from the valence-band top, the study from r²SCAN's energies, in HSE06's gap of 7.79 eV on r²SCAN's structure, has (+1/−1) at 5.10 eV.", "At a charge of +1, it has 1 O at 1.04 Å. At a charge of −1, it has 1 Si at 1.52 Å.", "The defect's own relaxation in HSE06 gained 0.02 eV at +1, 0.01 eV at 0 and 0.01 eV at −1.", "From H₂ gas at 1000 K and 1 bar, whatever else that would form, H⁺ costs −2.17 eV with the Fermi level at the valence-band top.", "The following capture's numbers are only for information, and aren't settled, since one of its two states isn't counted as stable. At a charge of −1 the defect can capture a hole from the valence-band top, which frees 4.66 eV. The atoms then move, by 4.1 amu^½ Å in mass-weighted distance, and give 2.61 eV to phonons, so the emission peaks at 2.04 eV. Of that relaxation, 0.39 eV is the correction for the cell's size, mostly for the ions' polarisation beyond it. The motion and its forces are only those within the cell. By the forces that set off that motion, the phonons' mean energy is 86 meV, and so the Huang–Rhys factor is 30. That makes the band 1.12 eV wide at half its height in the cold, and 1.16 eV at 300 K. The two states' parabolas cross 0.40 eV up, which is the classical barrier to capture without light. Any error in HSE06's gap passes into these energies. This capture is at the level (0/−1), 4.66 eV above the valence-band top and 3.16 eV below the conduction-band bottom. That isn't among the levels above, since the state at a charge of 0 misses being stable by 0.48 eV where it comes nearest. In that state, with one unpaired electron and 63% of the atoms' spin on one H, it has 8 O at 2.33 to 2.71 Å and 4 Si at 2.45 to 2.82 Å.", "HSE06 often makes so wide a gap too narrow, by a few tenths of an eV or, in the widest, by over 2 eV, so levels may lie further from one edge or both than is given, and one just inside the true gap may be missed."], "on DD-RSH-CAM": ["Our DFT code then relaxed the perfect cell and three of the defect's structures in DD-RSH-CAM, on the same lattice. The perfect cell's atoms moved by up to 0.10 Å, which gained 1.10 eV, and the defect's structures were given the same moves beforehand. The valence-band top and the gap of 10.96 eV are DD-RSH-CAM's by our DFT code for the crystal's own cell, whose atoms were relaxed likewise, but on a k-mesh and with its symmetry kept. That widened the gap by 0.13 eV. DD-RSH-CAM's share of exact exchange falls from 100% at short range to 42% at long range, which is the inverse of the crystal's electronic permittivity, and is half way between at 0.3 Å.", "At each structure's end our DFT code searched for a lower electronic state, with the net spin free. The atoms were held in that search, so it can miss a state that is lower only once they have moved. For the states that count it found none more than 0.03 eV lower.", "With r²SCAN, VASP also relaxed the states that are stable or nearly so in a larger supercell, of 162 atoms whose images lie 13.8 Å apart, and corrected them likewise. That changed their energies by −0.04 eV at +1, −0.02 eV at 0 and −0.04 eV at −1. DD-RSH-CAM wasn't run in that cell, and its energies at those charges are given the same changes. Any other charge takes the change of the nearest one that was repeated.", "As the Fermi level rises through the gap, the defect's charge goes from +1 to −1. (+1/−1) lies 7.30 eV above the valence-band top and 3.66 eV below the conduction-band bottom. It takes more than one electron at once (negative U), and there the charge 0 lies 0.42 eV higher.", "Counting from the valence-band top, the study from r²SCAN's energies, in HSE06's gap of 7.8 eV, has (+1/−1) at 5.10 eV. That puts (+1/−1) 2.70 eV below HSE06's conduction-band bottom.", "At a charge of +1, it has 1 O at 0.99 Å. At a charge of −1, it has 1 Si at 1.53 Å.", "The defect's own relaxation in DD-RSH-CAM gained 0.16 eV at +1, 0.02 eV at 0 and 0.08 eV at −1.", "From H₂ gas at 1000 K and 1 bar, whatever else that would form, H⁺ costs −4.29 eV with the Fermi level at the valence-band top.", "The following capture's numbers are only for information, and aren't settled, since one of its two states isn't counted as stable. At a charge of −1 the defect can capture a hole from the valence-band top, which frees 6.88 eV. The atoms then move, by 4.1 amu^½ Å in mass-weighted distance, and give 2.90 eV to phonons, so the emission peaks at 3.99 eV. Of that relaxation, 0.41 eV is the correction for the cell's size, mostly for the ions' polarisation beyond it. The motion and its forces are only those within the cell. By the forces that set off that motion, the phonons' mean energy is 93 meV, and so the Huang–Rhys factor is 31. That makes the band 1.22 eV wide at half its height in the cold, and 1.26 eV at 300 K. The two states' parabolas cross 1.4 eV up, which is the classical barrier to capture without light. Any error in DD-RSH-CAM's gap passes into these energies. This capture is at the level (0/−1), 6.88 eV above the valence-band top and 4.08 eV below the conduction-band bottom. That isn't among the levels above, since the state at a charge of 0 misses being stable by 0.42 eV where it comes nearest. In that state, with one unpaired electron and 64% of the atoms' spin on one H, it has 8 O at 2.31 to 2.66 Å and 3 Si at 2.44 to 2.79 Å.", "In our tests on oxides of Zn, Cd or main-group metals, DD-RSH-CAM's gap was usually wider than the measured one, in nine of them by 0.7 eV on average. So this gap may be too wide, and levels may lie nearer one edge or both than is given."]}, "run_times": ["HSE06 single point, with a search for lower states, in our DFT code (72 atoms): 15 s on one H200.", "HSE06 relaxation, with a search for lower states, in our DFT code, 4 runs (72 to 73 atoms): 12 to 28 s each on one H200.", "HSE06 band edges of the host in our DFT code (9 atoms): 10 s on 16 vCPUs (AMD EPYC).", "HSE06 relaxation of the host's own cell in our DFT code (9 atoms): 19 s on 8 vCPUs (AMD EPYC).", "HSE06 band edges of the host in our DFT code (9 atoms): 29 s on 8 vCPUs (Intel Xeon).", "DD-RSH-CAM single point, with a search for lower states, in our DFT code, 2 runs (72 to 73 atoms): 16 to 21 s each on one H200.", "DD-RSH-CAM relaxation, with a search for lower states, in our DFT code, 4 runs (72 to 73 atoms): 19 to 32 s each on one H200.", "DD-RSH-CAM band edges of the host in our DFT code (9 atoms): 22 s on 16 vCPUs (AMD EPYC).", "DD-RSH-CAM relaxation of the host's own cell in our DFT code (9 atoms): 56 s on 8 vCPUs (AMD EPYC).", "DD-RSH-CAM band edges of the host in our DFT code (9 atoms): 30 s on 8 vCPUs (AMD EPYC).", "HSE06 single point of a reference in our DFT code (2 atoms): 5 s on 8 vCPUs (AMD EPYC).", "HSE06 single point, with a search for lower states, in our DFT code (73 atoms): 20 s on one H100.", "DD-RSH-CAM single point of a reference in our DFT code (2 atoms): 14 s on 8 vCPUs (AMD EPYC).", "r²SCAN single point, with a search for lower states, in our DFT code, 3 runs (72 to 73 atoms): 25 to 39 s each on 8 vCPUs (AMD EPYC, Intel Xeon).", "r²SCAN single point of a reference in our DFT code (2 atoms): 4 s on 8 vCPUs (AMD EPYC).", "G₀W₀ of the host in our DFT code (9 atoms): 6 s on 16 vCPUs (AMD EPYC).", "G₀W₀ of a doped supercell in our DFT code, 2 runs (73 atoms): 57 to 59 s each on 16 vCPUs (AMD EPYC)."]}